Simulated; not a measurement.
{"formula": "Li15Au4", "space_group": "I-43d", "property": "Bader charges", "method": {"name": "r²SCAN, with Bader's analysis of the density", "program": "our DFT code", "known_error": "In our tests on over 100 crystals, our DFT code's and VASP's mean charges of an element differed by 0.01 e in the median, and by about 0.3 e at most, in perchlorates, where our DFT code's match a calculation with all the electrons."}, "notes": ["A Bader charge is not an oxidation state: in a salt it's usually smaller, and in an alloy it also counts how the atoms share the space.", "Our own script averages the atoms' charges, and gives any maximum of the density on a bond between two like atoms of a non-metal or metalloid to those atoms.", "Electrons between the atoms, as in an electride, count as an atom's unless the density has a maximum there.", "The values leave out spin–orbit coupling."], "structure": {"cell": {"a": 10.76}, "sites": [["Li", "12a", 0.375, 0, 0.25], ["Li", "48e", 0.0393, 0.3809, 0.1553], ["Au", "16c", 0.2056, 0.2056, 0.2056]], "relaxed_in": "r²SCAN", "starting_structure": "a calculated one from the Materials Project"}, "values": {"mean_charges_e": {"Li": 0.85, "Au": -3.18}, "mean_basin_volumes_Å3": {"Li": 4.0, "Au": 63.0}}, "ground_state": {"method": "r²SCAN", "program": "our DFT code", "energy_above_hull_meV_per_atom": 0, "magnetic_order": "none"}, "run_times": {"this_property": ["Our DFT code, r²SCAN single point with Bader charges (38 atoms, 6×6×6 k-mesh): 25 s on 16 vCPUs (AMD EPYC)."]}}